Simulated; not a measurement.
{"step": "CNC(CH3)NC* + O* → CNC(CH2)NC* + OH*", "face": "Rh(111)", "about": "Part of a network of reactions for the thermal atomic layer deposition of Rh on itself. The slab was cut from the crystal at rev-vdW-DF2's lattice (a = 3.811 Å), and is 6.6 Å thick, with its lowest 50% of atoms held. In rev-vdW-DF2's tests of this slab with Cl, CO and an adatom, a finer k-mesh than the energies' moved an energy of adsorption by up to 0.01 eV (0.6%), a wider cell (where the site was the same) by 0.04 eV (2.1%), and more held layers by 0.06 eV (3.0%), where the percentages are of those energies' mean size. The clean slab has no moment in rev-vdW-DF2, but r²SCAN+rVV10 has a magnetic state that is 3 meV an atom lower, which isn't used.", "method": "Plane-wave PAW DFT in our DFT code. rev-vdW-DF2 made the structures and vibrations, from starts that learned potentials proposed, and r²SCAN+rVV10, optB88-vdW and RPBE are single points on those structures. optB88-vdW is close kin to rev-vdW-DF2, so their agreement shows little, and RPBE has no dispersion, so it binds large fragments too weakly. A star marks what is adsorbed. Each fragment is alone in its cell on a clean face, where a film that grows is crowded and rough. Energies are electronic, with no zero-point energy unless they say so. The slab is Rh64, with its lowest 32 atoms held, in a cell of 1.01 nm² by 25 Å, with a dipole correction. Its k-mesh is 2×2 shifted for structures and 3×3 shifted for energies, which are extrapolated from a Gaussian smearing of 0.2 eV. Each energy had a search for lower electronic states. rev-vdW-DF2's also tested for a magnet, and the other methods have spin only where it found one. Wavenumbers are with the slab held still, so by the reduced mass the stretch of a bond to one of its atoms is too low, by up to about half where that atom is much the lighter. Reactants and products are each at their lowest found, and apart, from runs that aren't among those timed here. Atoms count as bonded within 1.22 times the sum of their covalent radii plus 0.1 Å, and hollows of different stacking aren't told apart.", "search": "The learned potential PET-MAD began 18 scans and 40 guesses with the bonds half made, and refined the lowest, which it also tried at 24 other places. Another learned potential climbed from 32 copies of the lowest tops. DFT tried 3 of the lowest paths, and a lower one may exist. Moves between sites and conformers are taken to be faster than the step. One calculator jumped between all these structures, which is the likely cause of any warning on its trajectory's energy.", "known_errors": ["Against 15 barriers of small molecules on Ru, Rh, Ir and NiAl, derived from measurements (three are those of functionals that match molecular beams, one of them RPBE), the mean absolute error was 0.41 eV (46% of the mean size) in rev-vdW-DF2, 0.50 (55%) in r²SCAN+rVV10, 0.35 (39%) in optB88-vdW and 0.16 (18%) in RPBE. On average rev-vdW-DF2 put the 7 from the gas 0.56 eV (77%) too low, the 5 splittings on the surface 0.29 eV (31%) too low and the 3 recombinations 0.28 eV (22%) too high. In rev-vdW-DF2, 29 differences between them of over 0.2 eV (0.87 on average) were 58% off, and 86% had the right sign. So rev-vdW-DF2 missed our pass mark (0.2 eV and 25%, with differences under 50% off and 85% right in sign). RPBE met it. Trends between faces are barely tested. No measured case had a halogen, a precursor or a large ligand, or was on Mo or a silicide.", "A random 162 steps were searched again on PET-MAD alone, about three times as hard and from another seed. In rev-vdW-DF2 its top was over 0.1 eV lower (about 14% of a typical barrier) in 24, and that much higher in 11. Only 10 of the lower ones were converged saddles that lead to the products, and those were at most 0.5 eV lower.", "As a test of the program alone, VASP made r²SCAN+rVV10 single points on the same structures for 1099 steps of smaller fragments without spin. Its barriers differed from our DFT code's by a mean 0.004 eV (0.6% of their mean size), and by at most 0.03."], "outcome": "The top is a saddle that was converged on DFT's forces, with a negative curvature along its mode. DFT relaxations from its two sides gave the structures before and after it. Those could stop at 0.05 eV/Å, so either may be a shelf and no true minimum.", "top_above_the_reactants_eV": {"rev-vdW-DF2": 1.56, "r²SCAN+rVV10": 1.56, "optB88-vdW": 1.59, "RPBE": 1.88, "range": "0.32 eV, 19% of their mean size (0.03 eV without RPBE)"}, "reaction_energy_eV": {"rev-vdW-DF2": 1.05, "r²SCAN+rVV10": 1.05, "optB88-vdW": 1.04, "RPBE": 1.17, "range": "0.13 eV, 12% of their mean size (0.01 eV without RPBE)", "signs": "agree"}, "rates": {"about": "By transition-state theory, at kT/h over the highest in free energy of the top and the two sides, with no tunnelling, diffusion or count of equivalent paths. Where two fragments meet, a constant is per site, and is to be multiplied by both coverages. The adsorbate's atoms vibrate harmonically on a rigid slab, with imaginary modes and those under 50 cm⁻¹ raised to that, which understates the entropy of what is loosely bound.", "°C": [200, 300, 400], "forward": {"rev-vdW-DF2_zero_point_change_to_the_top_eV": -0.16, "rev-vdW-DF2_prefactor_over_the_top_at_300_°C_per_s": "1.2e+12", "log10_rate_constant_per_s": {"rev-vdW-DF2": [-2.9, -0.2, 1.6], "r²SCAN+rVV10": [-2.9, -0.2, 1.6], "optB88-vdW": [-3.2, -0.5, 1.4], "RPBE": [-6.3, -3.0, -0.7], "range": [3.4, 2.8, 2.3], "range_without_RPBE": [0.3, 0.3, 0.2]}}, "backward": {"rev-vdW-DF2_zero_point_change_to_the_top_eV": -0.11, "rev-vdW-DF2_prefactor_over_the_top_at_300_°C_per_s": "1.1e+12", "log10_rate_constant_per_s": {"rev-vdW-DF2": [7.8, 8.5, 9.0], "r²SCAN+rVV10": [7.8, 8.6, 9.1], "optB88-vdW": [7.4, 8.2, 8.8], "RPBE": [5.8, 6.8, 7.6], "range": [2.0, 1.8, 1.5], "range_without_RPBE": [0.4, 0.4, 0.3]}}}, "in_rev-vdW-DF2": {"apart": {"CNC(CH3)NC*": "C to 3 Rh (×2)", "O*": "O to 3 Rh", "CNC(CH2)NC*": "C to 3 Rh (×2)", "OH*": "O to 3 Rh"}, "along_the_path": {"before": {"eV_against_the_top_on_the_structures_mesh": -1.45, "parting_C4–H7_Å": 1.1, "forming_H7–O10_Å": 4.34, "bonded": "C to 3 Rh (×2); O to 3 Rh"}, "top": {"eV_against_the_top_on_the_structures_mesh": 0.0, "parting_C4–H7_Å": 1.5, "forming_H7–O10_Å": 1.17, "bonded": "C to 3 Rh (×2); O to 3 Rh"}, "after": {"eV_against_the_top_on_the_structures_mesh": -0.4, "parting_C4–H7_Å": 3.92, "forming_H7–O10_Å": 0.97, "bonded": "C to 3 Rh (×2); O to 3 Rh"}}, "at_the_top": {"bonds_to_the_slab_Å": {"C1–Rh(s)": [1.97, 2.02, 2.32], "C9–Rh(s)": [2.0, 2.02, 2.08], "O10–Rh(s)": [2.05, 2.12, 2.14]}, "own_bonds_Å": {"C1–N2": 1.27, "N2–C3": 1.39, "C3–C4": 1.4, "C3–N8": 1.38, "N8–C9": 1.29, "H7–O10": 1.17}, "bader_charge_e": -1.17, "bader_charges_e": {"C1": 0.44, "N2": -1.18, "C3": 0.83, "C4": -0.12, "N8": -1.15, "C9": 0.34, "O10": -0.91}, "work_function_eV": {"clean": 5.43, "with_it": 5.25}, "d_band_centre_of_the_bonded_atoms_when_clean_eV": -1.77, "largest_move_of_a_slab_atom_Å": 0.15, "wavenumbers_cm-1": "1169i 96 150 182 222 266 284 291 316 348 393 442 473 542 569 613 651 700 860 917 939 1149 1157 1168 1349 1391 1496 1546 3048 3148", "structure_Å": "C1 0.00 0.00 1.44; N2 -0.43 -0.09 2.63; C3 -1.63 0.50 3.00; C4 -2.53 -0.30 3.72; H5 -3.47 0.15 4.05; H6 -2.12 -1.13 4.29; H7 -2.88 -1.09 2.49; N8 -2.04 1.70 2.47; C9 -1.59 2.19 1.36; O10 -3.04 -1.62 1.45; Rh(s) -0.21 1.47 0.07; Rh(s) 1.14 -0.90 0.11; Rh(s) -1.61 -0.93 0.05; Rh(s) -1.60 3.79 0.15; Rh(s) -3.02 1.47 0.03; Rh(s) -2.95 -3.24 0.06; Rh(s) -4.33 -0.87 0.04"}}, "run_times": ["a search for a fragment's poses with the learned potential PET-MAD (73 atoms): 440 s on 16 vCPUs (AMD EPYC).", "a search for a step's saddles with the learned potential PET-MAD (74 atoms): 1,354 s on 16 vCPUs (AMD EPYC).", "rev-vdW-DF2 search for a saddle and its ends in our DFT code, with the learned potential PET-MAD choosing the steps, 2 runs (74 atoms): 989 to 2,312 s each on 16 vCPUs (Intel Xeon).", "rev-vdW-DF2 relaxation of a slab in our DFT code (64 atoms): 27 s on 16 vCPUs (AMD EPYC).", "rev-vdW-DF2 single point on a slab in our DFT code, with a search for lower electronic states, 3 runs (64 to 74 atoms): 18 to 1,077 s each on 16 vCPUs (AMD EPYC, Intel Xeon).", "r²SCAN+rVV10 single point on a slab in our DFT code, with a search for lower electronic states, 2 runs (64 to 74 atoms): 101 to 178 s each on 16 vCPUs (AMD EPYC).", "optB88-vdW single point on a slab in our DFT code, with a search for lower electronic states, 2 runs (64 to 74 atoms): 40 to 123 s each on 16 vCPUs (AMD EPYC, Intel Xeon).", "RPBE single point on a slab in our DFT code, with a search for lower electronic states, 2 runs (64 to 74 atoms): 29 to 52 s each on 16 vCPUs (AMD EPYC).", "searches for saddles and their ends with a learned potential, and not DFT (74 atoms): 11 s on one shared H100.", "rev-vdW-DF2 force constants of an adsorbate by finite differences in our DFT code, 2 runs (74 atoms): 436 to 568 s each on 16 vCPUs (AMD EPYC, Intel Xeon)."]}